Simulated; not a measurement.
{"formula": "PdCu3Zn4", "space_group": "P4/mmm", "property": "electric field gradients and quadrupole couplings", "method": {"name": "r²SCAN", "program": "dft", "known_error": "In our tests on 74 crystals, 83 quadrupole couplings of various elements lay typically 10% from the measured ones, and within 25% four times in five, though small ones can be far off."}, "notes": ["The gradients are for atoms at rest. Vzz is the tensor's principal value of largest size. A coupling is the size of eQVzz/h, for the isotope's tabulated quadrupole moment Q (Stone, IAEA, INDC(NDS)-0833, 2021). A site's number counts its element's sites in the structure's order."], "caution": "Some of these results are doubtful; see the notes after them.", "values": {"sites": {"Pd": {"Vzz_1e21_V_per_m2": null}, "Cu1": {"Vzz_1e21_V_per_m2": -0.39, "asymmetry": 0.0, "Vzz_axis": "along c", "isotope": "63Cu", "quadrupole_coupling_size_MHz": 2.06, "highest_NQR_line_MHz": 1.03}, "Cu2": {"Vzz_1e21_V_per_m2": 1.24, "asymmetry": 0.0, "Vzz_axis": "along c", "isotope": "63Cu", "quadrupole_coupling_size_MHz": 6.59, "highest_NQR_line_MHz": 3.29}, "Cu3": {"Vzz_1e21_V_per_m2": 0.49, "asymmetry": 0.0, "Vzz_axis": "along c", "isotope": "63Cu", "quadrupole_coupling_size_MHz": 2.59, "highest_NQR_line_MHz": 1.3}, "Zn": {"Vzz_1e21_V_per_m2": 1.05, "asymmetry": 0.83, "isotope": "67Zn", "quadrupole_coupling_size_MHz": 3.11, "highest_NQR_line_MHz": 0.845}}}, "structure": {"cell": {"a": 4.14, "c": 6.012}, "sites": [["Pd", "1a", 0, 0, 0], ["Cu", "1b", 0, 0, 0.5], ["Cu", "1c", 0.5, 0.5, 0], ["Cu", "1d", 0.5, 0.5, 0.5], ["Zn", "4i", 0, 0.5, 0.2578]], "relaxed_in": "r²SCAN", "starting_structure": "a calculated one from the Alexandria database"}, "ground_state": {"method": "r²SCAN", "program": "dft", "energy_above_hull_meV_per_atom": 15, "magnetic_order": "none"}, "notes_on_the_results": {"notes": ["In 10²¹ V/m², Vzz comes out as −0.12 (asymmetry 0.00) at Pd. That isn't given as a value, since it changes much with the k-points.", "At Cu1, a coarser mesh of k-points changes the gradient by 15%.", "At Cu2, a coarser mesh of k-points changes the gradient by 7%.", "At Cu3, a coarser mesh of k-points changes the gradient by 7%.", "By Löwdin's projections, Cu1's d orbitals hold 9.83 electrons, and dxy + dx²−y² − (dxz + dyz)/2 − dz² is 0.00, with z along the axis of Vzz; Cu2's d orbitals hold 9.83 electrons, and dxy + dx²−y² − (dxz + dyz)/2 − dz² is +0.01, with z along the axis of Vzz; Cu3's d orbitals hold 9.83 electrons, and dxy + dx²−y² − (dxz + dyz)/2 − dz² is 0.00, with z along the axis of Vzz. These counts move charge from anions to cations, so they compare only between sites with like neighbours, and to about 0.03 electron. A positive imbalance makes Vzz more positive, but uneven p orbitals, which aren't counted, often outweigh it.", "At Zn, a coarser mesh of k-points may change the gradient by up to a quarter, or by 0.04 × 10²¹ V/m² where it is small.", "Where the asymmetry is near 1, Vzz's sign and axis say little.", "The remaining notes are on the crystal's structure and ground state.", "The crystal's relaxation moved far from the starting structure.", "The crystal's relaxation began in space group Pmma with 16 atoms in the primitive cell, and ended within 0.03 Å of the higher symmetry of space group P4/mmm."]}, "run_times": {"this_property": ["r²SCAN single point with electric field gradients (8 atoms, 3,872 k-points): 21 s on 16 vCPUs (Intel Xeon).", "r²SCAN single point with electric field gradients (8 atoms, 1,694 k-points): 47 s on 4 vCPUs (Intel Xeon).", "r²SCAN single point (8 atoms, 864 k-points): 34 s on 4 vCPUs (Intel Xeon).", "Together these used 11 vCPU-minutes."]}}